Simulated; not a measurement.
{"formula": "MnB2", "space_group": "P6/mmm", "property": "relaxed structure and ground state", "method": {"name": "vdW-DF2", "program": "VASP 6.6.1", "in_general": "The crystal is relaxed with density functional theory in VASP, a plane-wave PAW code, using vdW-DF2, a nonlocal van der Waals functional, with spin. DFT starts from a learned potential's guess (PET-MAD or PET-OMat) where that lies near the starting structure, and from the starting structure too where the guess goes far. A few collinear magnetic orders are tried wherever a moment survives, and the relaxation keeps the starting symmetry unless such an order lowers it. All this is at 0 K, for perfectly ordered crystals, without zero-point energy, spin–orbit coupling or a Hubbard U. VASP gives the energies, forces and stresses, and our own optimiser moves the atoms and the cell, with the stress corrected for the finite cutoff.", "caveats": ["This functional's exchange is a GGA's, which makes a magnetic insulator's gap far too narrow, or closes it. In our test rev-vdW-DF2 gave NiCl₂ 1.0 eV, where HSE06 gave 4.2."]}, "notes": ["This functional's exchange is a GGA's, which makes a magnetic insulator's gap far too narrow, or closes it. In our test rev-vdW-DF2 gave NiCl₂ 1.0 eV, where HSE06 gave 4.2."], "values": {"volume_Å3_per_atom": 8.04, "density_g_per_cm3": 5.27, "formation_energy_eV_per_atom": -0.162, "band_gap_eV": 0.0, "magnetic_order": "antiferromagnetic", "net_spin_moment_μB_per_formula_unit": 0.0, "largest_atomic_spin_moment_μB": 2.32}, "structure": {"cell": {"a": 3.001, "c": 3.09}, "sites": [["Mn", "1a", 0, 0, 0], ["B", "2d", "1/3", "2/3", 0.5]], "relaxed_in": "vdW-DF2", "starting_structure": "a measured one from the Crystallography Open Database", "before_relaxation": {"space_group": "P6/mmm", "cell": {"a": 3.007, "c": 3.037}, "sites": [["Mn", "1a", 0, 0, 0], ["B", "2d", "1/3", "2/3", 0.5]]}}, "measured": ["Measured at an unlisted temperature: a = 3.007 Å and c = 3.037 Å (Acta Chemica Scandinavica, 1960; COD 9015638). The relaxed volume is 1.3% larger."], "notes_on_the_results": {"notes": ["Relaxed MnB₂: space group P6/mmm, 3 atoms in the primitive cell, 8.04 Å³ per atom, 5.27 g/cm³", "Neighbours: Mn has 12 B at 2.32 Å and 8 Mn (6 at 3.00 and 2 at 3.09 Å). B has 3 B at 1.73 Å and 6 Mn at 2.32 Å.", "Formation energy: −0.162 eV per atom, from antiferromagnetic γ-Mn (space group I4/mmm, not its usual form) and α-rhombohedral B (space group R-3m).", "Magnetism: antiferromagnetic, with no net moment. Spins are parallel out to 3.00 Å, and opposed in all of the Mn–Mn pairs at 3.09 Å and in all at 4.31 Å. The spins form alternating (001) layers, 3.1 Å apart. The moments within atomic spheres, whose radii are about 0.4 of each atom's shortest bond and so grow with it, are Mn ±2.32 μB.", "This is the lowest state found from 14 collinear starts. On the structure relaxed from parallel spins, rougher runs with fewer k-points give the states these energies in meV per Mn, by the share of Mn–Mn pairs that are opposed: this order (none at 3.00 Å, all at 3.05 Å and none at 5.19 Å), −61; none at 3.00 Å, half at 3.05 Å and none at 5.19 Å, −10.1; parallel (1.8 μB on Mn), 0; 1/3 at 3.00 Å, all at 3.05 Å and 2/3 at 5.19 Å, +55. With each relaxed and with the full k-points, this state lies 65 meV per Mn below parallel spins. The list leaves out further states, from +147 up.", "Band gap (vdW-DF2): none, so it is a metal. Its electrons could fill whole bands, but these overlap the next by at least 0.75 eV. The density of states at the Fermi level, averaged over about 0.1 eV, is 0.23 per eV per atom."]}, "run_times": {"this_calculation": ["VASP, vdW-DF2 single point, 21 runs: from 12 s (3 atoms, 11×11×11 k-mesh, light settings) to 97 s (12 atoms, 432 k-points, spin-polarised, light settings) on 16 vCPUs, summing to 13 min.", "The learned potential PET-OMat, finite-difference Hessian to precondition DFT's relaxation, 6 runs: from 8 s to 9 s (both of those: 3 atoms) on 4 vCPUs (AMD EPYC), summing to 51 s.", "VASP, vdW-DF2 relaxation, 6 runs (spin-polarised): from 58 s (3 atoms, 10×10×10 k-mesh, 3 steps) to 7.5 min (3 atoms, 5,400 k-points, 7 steps) on 16 vCPUs, summing to 17 min.", "VASP, vdW-DF2 single point with band energies (6 atoms, 1,183 k-points, bands at 792 k-points, spin-polarised): 3.4 min on 16 vCPUs (Intel Xeon).", "Together these used 9.2 vCPU-hours."]}}